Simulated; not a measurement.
{"formula": "HfF4", "space_group": "C2/c", "property": "phonon spectrum", "method": {"name": "harmonic phonons by finite displacements in r²SCAN", "program": "The DFT code for the forces and phonopy 4.13 for the interpolation, with our own scripts for the force constants and sums", "known_error": "In our tests of r²SCAN on insulators without moments, the highest optical frequency at Γ, without any longitudinal shift, was typically 1.3% from the measured one (91 crystals) and the entropy at 298 K 1.2% (62), with nine in ten within about 6 and 4%, but one soft polar mode was 30% too low."}, "notes": ["The force constants are from frozen waves at 6 distinct wavevectors, on a superlattice that is at least 15 Å across.", "The LO–TO splitting is from Born charges and ε∞ found by perturbation theory with r²SCAN.", "The optical frequencies at Γ are without the shift of the longitudinal modes.", "The sums over the modes are given whether or not the crystal survives to each temperature, and leave out anharmonicity and thermal expansion.", "An instability between the calculated wavevectors could be missed, as could a weak one to a uniform strain.", "The Debye temperature is that of a Debye spectrum with the same mean frequency, and can lie far from the usual one, which rests on the sound waves.", "The dispersion's lines are in the reciprocal axes of the conventional cell, and run from Γ up to the wave that doubles the primitive cell. A point with * is interpolated, which is least sure for the lowest branches, and can make a real mode imaginary. At ζ = 0 the longitudinal modes have their shift for that direction.", "Wavevectors q are in the reciprocal axes of the conventional cell.", "The values leave out spin–orbit coupling.", "The remaining notes are on the crystal's structure and ground state.", "A real form can lie above another if it is made at high pressure or temperature. DFT can also misrank two forms, as r²SCAN puts rutile above anatase, and hcp Co above bcc.", "The gap of a halide in r²SCAN is typically 25 to 35% too narrow, by our tests."], "values": {"has_imaginary_modes": false, "highest_frequency_cm-1": 688, "optical_frequencies_at_gamma_cm-1": [81, 92, 93, 99, 103, 108, 113, 118, 126, 130, 132, 135, 143, 151, 154, 165, 165, 174, 175, 180, 182, 186, 191, 195, 198, 200, 208, 209, 211, 216, 223, 224, 230, 231, 236, 241, 256, 260, 263, 268, 270, 275, 278, 278, 286, 292, 295, 300, 310, 313, 323, 337, 338, 339, 348, 355, 356, 359, 361, 363, 377, 377, 381, 390, 397, 400, 409, 412, 414, 430, 433, 439, 444, 453, 465, 468, 478, 492, 494, 502, 513, 522, 611, 626, 654, 654, 679], "highest_longitudinal_frequency_at_gamma_cm-1": 688, "frequencies_at_zone_boundary_cm-1": {"q = (1/2, 1/2, 1/2)": [39, 51, 74, 79, 88, 91, 93, 106, 109, 122, 126, 135, 137, 142, 143, 147, 152, 161, 164, 165, 172, 174, 176, 185, 185, 191, 192, 197, 198, 199, 211, 216, 221, 227, 229, 229, 233, 239, 248, 248, 257, 259, 262, 268, 272, 276, 277, 284, 291, 299, 312, 322, 322, 335, 339, 340, 342, 349, 354, 354, 360, 366, 377, 380, 386, 387, 393, 399, 401, 407, 420, 422, 430, 432, 438, 456, 461, 462, 466, 475, 481, 488, 497, 504, 617, 633, 637, 657, 669, 672], "q = (1, 0, 1/2)": [48, 48, 72, 72, 88, 88, 103, 103, 108, 108, 128, 128, 144, 144, 154, 154, 159, 159, 163, 163, 168, 168, 175, 175, 191, 191, 199, 199, 204, 204, 217, 217, 221, 221, 233, 233, 238, 238, 241, 241, 253, 253, 263, 263, 273, 273, 274, 274, 294, 294, 321, 321, 322, 322, 340, 340, 348, 348, 356, 356, 358, 358, 384, 384, 394, 394, 400, 400, 409, 409, 418, 418, 424, 424, 442, 442, 461, 461, 466, 466, 487, 487, 499, 499, 629, 629, 649, 649, 666, 666], "q = (1/2, 1/2, 0)": [56, 66, 72, 80, 83, 90, 107, 109, 111, 115, 117, 124, 128, 141, 141, 147, 148, 150, 158, 167, 170, 175, 176, 184, 188, 188, 193, 197, 198, 211, 212, 212, 221, 222, 228, 236, 238, 244, 250, 252, 257, 261, 262, 267, 277, 280, 282, 288, 291, 305, 305, 314, 318, 329, 331, 337, 344, 352, 352, 357, 362, 366, 374, 376, 379, 386, 398, 399, 404, 409, 413, 417, 428, 432, 442, 453, 457, 461, 467, 473, 492, 494, 513, 519, 608, 626, 632, 639, 671, 678], "q = (1, 0, 0)": [61, 74, 75, 95, 95, 96, 102, 105, 110, 123, 125, 126, 127, 133, 142, 145, 152, 156, 157, 160, 164, 171, 179, 182, 184, 192, 192, 197, 203, 208, 214, 219, 221, 226, 227, 233, 238, 241, 247, 250, 256, 261, 270, 271, 271, 272, 277, 283, 288, 290, 306, 324, 331, 331, 336, 339, 341, 345, 349, 361, 367, 372, 373, 376, 389, 391, 393, 393, 397, 405, 415, 424, 426, 435, 445, 445, 462, 463, 466, 475, 476, 497, 516, 518, 607, 624, 633, 644, 671, 684], "q = (0, 0, 1/2)": [70, 70, 81, 81, 94, 94, 105, 105, 118, 118, 124, 124, 132, 132, 146, 146, 154, 154, 161, 161, 163, 163, 174, 174, 181, 181, 198, 198, 210, 210, 217, 217, 218, 218, 226, 226, 247, 247, 251, 251, 259, 259, 274, 274, 277, 277, 283, 283, 297, 297, 310, 310, 318, 318, 333, 333, 349, 349, 359, 359, 362, 362, 378, 378, 383, 383, 390, 390, 408, 408, 411, 411, 432, 432, 454, 454, 466, 466, 472, 472, 494, 494, 502, 502, 616, 616, 640, 640, 675, 675]}, "dispersion_cm-1": {"(ζ, 0, 0)": {"ζ = 0": [0, 0, 0, 81, 92, 93, 99, 104, 108, 113, 118, 126, 130, 132, 135, 143, 152, 154, 165, 166, 174, 175, 182, 186, 191, 191, 198, 200, 206, 208, 211, 216, 216, 223, 230, 231, 236, 241, 254, 260, 263, 268, 270, 275, 278, 278, 286, 292, 295, 300, 303, 310, 316, 324, 337, 338, 339, 348, 355, 356, 359, 361, 363, 377, 377, 381, 391, 399, 400, 409, 412, 415, 430, 439, 444, 453, 464, 465, 472, 478, 494, 502, 513, 522, 597, 611, 626, 654, 654, 679], "ζ = 1/2*": [58, 62, 73, 85, 87, 95, 107, 109, 110, 112, 117, 123, 124, 133, 136, 144, 152, 153, 155, 161, 176, 177, 186, 186, 189, 190, 193, 195, 202, 205, 212, 218, 221, 224, 229, 231, 237, 237, 251, 257, 259, 260, 264, 269, 279, 284, 285, 290, 291, 294, 301, 315, 316, 333, 336, 341, 345, 346, 349, 356, 358, 368, 376, 377, 380, 386, 393, 395, 401, 408, 413, 421, 427, 429, 444, 456, 457, 468, 469, 478, 484, 501, 514, 521, 599, 619, 633, 646, 661, 681], "ζ = 1": [61, 74, 75, 95, 95, 96, 102, 105, 110, 123, 125, 126, 127, 133, 142, 145, 152, 156, 157, 160, 164, 171, 179, 182, 184, 192, 192, 197, 203, 208, 214, 219, 221, 226, 227, 233, 238, 241, 247, 250, 256, 261, 270, 271, 271, 272, 277, 283, 288, 290, 306, 324, 331, 331, 336, 339, 341, 345, 349, 361, 367, 372, 373, 376, 389, 391, 393, 393, 397, 405, 415, 424, 426, 435, 445, 445, 462, 463, 466, 475, 476, 497, 516, 518, 607, 624, 633, 644, 671, 684]}, "(0, ζ, 0)": {"ζ = 0": [0, 0, 0, 81, 92, 93, 99, 103, 108, 113, 118, 126, 130, 132, 135, 143, 151, 154, 165, 165, 174, 176, 180, 182, 186, 191, 195, 200, 205, 208, 209, 211, 220, 223, 223, 231, 236, 237, 256, 260, 263, 266, 269, 275, 278, 278, 285, 292, 295, 300, 310, 313, 323, 328, 337, 338, 339, 348, 355, 356, 359, 361, 364, 377, 377, 381, 391, 397, 408, 409, 412, 414, 430, 433, 439, 444, 454, 466, 468, 478, 492, 494, 513, 522, 601, 626, 642, 654, 654, 688], "ζ = 1/2*": [56, 58, 63, 75, 90, 95, 102, 104, 106, 110, 115, 126, 128, 134, 142, 143, 152, 159, 162, 164, 171, 177, 178, 183, 184, 192, 199, 202, 204, 206, 210, 217, 220, 222, 228, 231, 233, 237, 247, 253, 258, 259, 267, 273, 275, 279, 286, 289, 290, 294, 312, 314, 326, 330, 334, 341, 341, 347, 353, 362, 362, 369, 371, 373, 376, 386, 391, 401, 403, 409, 416, 420, 428, 431, 443, 450, 451, 461, 466, 478, 484, 495, 513, 520, 612, 614, 637, 648, 673, 681], "ζ = 1": [61, 74, 75, 95, 95, 96, 102, 105, 110, 123, 125, 126, 127, 133, 142, 145, 152, 156, 157, 160, 164, 171, 179, 182, 184, 192, 192, 197, 203, 208, 214, 219, 221, 226, 227, 233, 238, 241, 247, 250, 256, 261, 270, 271, 271, 272, 277, 283, 288, 290, 306, 324, 331, 331, 336, 339, 341, 345, 349, 361, 367, 372, 373, 376, 389, 391, 393, 393, 397, 405, 415, 424, 426, 435, 445, 445, 462, 463, 466, 475, 476, 497, 516, 518, 607, 624, 633, 644, 671, 684]}, "(0, 0, ζ)": {"ζ = 0": [0, 0, 0, 81, 92, 93, 99, 104, 108, 113, 118, 126, 130, 132, 135, 143, 151, 154, 165, 165, 174, 175, 182, 186, 191, 192, 198, 200, 205, 208, 211, 216, 218, 223, 224, 230, 236, 241, 255, 260, 263, 268, 270, 274, 278, 278, 286, 292, 295, 300, 309, 310, 319, 323, 337, 338, 339, 348, 356, 356, 359, 361, 363, 377, 377, 381, 391, 398, 400, 409, 412, 414, 430, 439, 444, 453, 465, 467, 472, 478, 494, 494, 502, 513, 611, 619, 630, 654, 654, 679], "ζ = 1/4*": [44, 50, 71, 82, 83, 95, 98, 103, 110, 116, 117, 126, 128, 132, 141, 148, 155, 156, 159, 165, 171, 175, 178, 179, 186, 188, 193, 202, 205, 212, 212, 216, 218, 220, 223, 235, 240, 242, 252, 258, 261, 262, 271, 275, 277, 280, 283, 290, 295, 297, 310, 311, 319, 325, 327, 343, 344, 348, 355, 356, 359, 363, 371, 380, 381, 383, 389, 393, 399, 411, 411, 415, 428, 440, 442, 459, 466, 468, 469, 477, 494, 494, 502, 508, 612, 620, 630, 650, 664, 679], "ζ = 1/2": [70, 70, 81, 81, 94, 94, 105, 105, 118, 118, 124, 124, 132, 132, 146, 146, 154, 154, 161, 161, 163, 163, 174, 174, 181, 181, 198, 198, 210, 210, 217, 217, 218, 218, 226, 226, 247, 247, 251, 251, 259, 259, 274, 274, 277, 277, 283, 283, 297, 297, 310, 310, 318, 318, 333, 333, 349, 349, 359, 359, 362, 362, 378, 378, 383, 383, 390, 390, 408, 408, 411, 411, 432, 432, 454, 454, 466, 466, 472, 472, 494, 494, 502, 502, 616, 616, 640, 640, 675, 675]}}, "density_of_states": {"bin_width_cm-1": 40, "percent_of_modes": [0, 4, 8, 9, 10, 11, 10, 7, 9, 8, 7, 7, 4, 0, 0, 3, 3, 0]}, "mean_frequency_cm-1": 298, "mean_frequency_by_element_cm-1": {"Hf": 182, "F": 327}, "debye_temperature_of_the_mean_frequency_K": 571, "widest_gap_cm-1": 72, "branch_groups": [{"branches": 84, "range_cm-1": [0, 522], "kinetic_energy_percent": {"F": 79, "Hf": 21}}, {"branches": 6, "range_cm-1": [594, 688], "kinetic_energy_percent": {"F": 97}}], "zero_point_energy_meV_per_atom": 55.3, "vibrational_free_energy_meV_per_atom": {"50 K": 55, "100 K": 53, "200 K": 43, "298 K": 24, "600 K": -71, "1000 K": -255}, "vibrational_entropy_J_per_K_mol_atoms": {"50 K": 1.3, "100 K": 5.4, "200 K": 14.5, "298 K": 22.1, "600 K": 37.7, "1000 K": 50.1}, "isochoric_heat_capacity_J_per_K_mol_atoms": {"50 K": 3.1, "100 K": 9.1, "200 K": 17.1, "298 K": 20.6, "600 K": 23.7, "1000 K": 24.5}, "isochoric_specific_heat_at_298_K_J_per_g_K": 0.405, "mean_on_site_force_constant_N_per_m": {"Hf": 434, "F": 144}, "rms_displacement_along_one_axis_at_298_K_Å": {"Hf": 0.053, "F": 0.103}, "rms_displacement_along_one_axis_at_0_K_Å": {"Hf": 0.026, "F": 0.061}, "rms_displacement_by_axis_at_298_K_Å": {"Hf": {"a": 0.051, "b": 0.05, "c": 0.051}, "F": {"a": 0.102, "b": 0.099, "c": 0.098}}}, "measured": ["Measured: heat capacity 100.4 J/(mol K) (298.15 K).", "Measured: standard entropy 27 cal/(mol K) (monoclinic, 298 K).", "Measured: standard entropy 27 cal/(mol K), or 22.6 J/(K·mol of atoms) (monoclinic, 298 K)."], "structure": {"cell": {"a": 11.754, "b": 9.912, "c": 7.68, "beta": 126.14}, "sites": [["Hf", "4e", 0, 0.2142, 0.25], ["Hf", "8f", 0.2054, 0.4287, 0.8333], ["F", "4c", 0.25, 0.25, 0], ["F", "4e", 0, 0.6072, 0.25], ["F", "8f", 0.1094, 0.2921, 0.5751], ["F", "8f", 0.1171, 0.0536, 0.4555], ["F", "8f", 0.1183, 0.3796, 0.2826], ["F", "8f", 0.1233, 0.1535, 0.1504], ["F", "8f", 0.212, 0.4706, 0.1063]], "relaxed_in": "r²SCAN", "starting_structure": "a measured one from the Crystallography Open Database"}, "ground_state": {"method": "r²SCAN", "program": "dft", "energy_above_hull_meV_per_atom": 6, "magnetic_order": "none"}, "notes_on_the_results": {"notes": ["The zone's boundary is listed only where a wave doubles the cell. The softest mode there has 90% of its kinetic energy on F and 10% on Hf. F moves furthest.", "The remaining notes are on the crystal's structure and ground state.", "The crystal lies 6 meV per atom above another structure of this formula, one built by analogy with a form of ZrF₄, in space group P4_2/m."]}, "run_times": {"this_property": ["r²SCAN single point (30 atoms, 32 k-points): 25 s on 4 vCPUs (AMD EPYC).", "r²SCAN single point, 214 runs: from 12 s (30 atoms, 32 k-points) to 36 s (60 atoms, 16 k-points) on 16 vCPUs (AMD EPYC), summing to 85 min.", "r²SCAN DFPT permittivity and Born charges with their ground state (30 atoms, 3×3×3 k-mesh, further k-points of its own for the field's response): 25 s on 16 vCPUs (AMD EPYC).", "phonopy, phonon spectrum and thermal properties from given force constants (30 atoms): 30 s on 4 vCPUs (Intel Xeon).", "phonopy, phonon density of states from given force constants (30 atoms): 9 s on 4 vCPUs (Intel Xeon).", "phonopy, phonon dispersion from given force constants (30 atoms): 2 s on 4 vCPUs (Intel Xeon).", "Together these used 23 vCPU-hours."]}}